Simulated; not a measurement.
{"formula": "BeGeN2", "space_group": "I-42d", "property": "Raman spectrum", "method": {"name": "harmonic modes at Γ, from force constants, Born charges and Raman tensors by perturbation theory in r²SCAN, with Placzek's formula for a powder's areas at 532 nm and 300 K, off resonance", "program": "The DFT code, with our own scripts for the modes, their symmetries and their areas", "known_error": "In our tests on 40 insulators, half of 110 measured Raman lines were met within 1.4%, and nine in ten within 7%; the line of largest area was the one that is measured strongest in 8 of 10 crystals (whose spectra we took from memory), and no efficiency was set against a measured one."}, "notes": ["Strongest means of largest area. Widths aren't calculated, and a narrow line may stand taller.", "Only a few kinds of bond are examined in naming a mode's motion, so it may also stretch others.", "Stability away from Γ wasn't calculated.", "The remaining notes are on the crystal's structure and ground state.", "The gap in r²SCAN is typically 20 to 30% too narrow, by our tests."], "structure": {"cell": {"a": 4.177, "c": 8.429}, "sites": [["Be", "4a", 0, 0, 0], ["Ge", "4b", 0, 0, 0.5], ["N", "8d", 0.2321, 0.25, 0.125]], "relaxed_in": "r²SCAN", "starting_structure": "a calculated one from the Alexandria database"}, "values": {"lines_allowed_by_symmetry": 13, "strongest_line_cm-1": 670, "strongest_line_percent_of_area": 76, "strongest_line_efficiency_1e-9_per_cm_per_sr": 510, "total_efficiency_1e-9_per_cm_per_sr": 680, "lines": [{"frequency_cm-1": 268, "symmetry": "E", "area_percent_of_strongest": "<1", "kinetic_energy_and_motion": "Ge 90%"}, {"frequency_cm-1": 324, "symmetry": "B1", "area_percent_of_strongest": "<1", "kinetic_energy_and_motion": "Ge 88%"}, {"frequency_cm-1": 398, "symmetry": "B2", "area_percent_of_strongest": 1, "kinetic_energy_and_motion": "N 38%, Be 34%, Ge 28%"}, {"frequency_cm-1": 472, "symmetry": "E", "area_percent_of_strongest": 1, "kinetic_energy_and_motion": "N 62%, Ge 21%, Be 17%"}, {"frequency_cm-1": 608, "symmetry": "E", "area_percent_of_strongest": 3, "kinetic_energy_and_motion": "N 67%, Be 20%"}, {"frequency_cm-1": 626, "symmetry": "E", "area_percent_of_strongest": "<1", "kinetic_energy_and_motion": "Be 93%; stretches Be–N"}, {"frequency_cm-1": 666, "symmetry": "B2", "area_percent_of_strongest": "<1", "kinetic_energy_and_motion": "Be 56%, N 44%; stretches Be–N"}, {"frequency_cm-1": 670, "symmetry": "A1", "area_percent_of_strongest": 100, "kinetic_energy_and_motion": "N 100%; stretches Ge–N"}, {"frequency_cm-1": 687, "symmetry": "E", "area_percent_of_strongest": 2, "kinetic_energy_and_motion": "N 50%, Be 48%; stretches Be–N"}, {"frequency_cm-1": 692, "symmetry": "B1", "area_percent_of_strongest": "<1", "kinetic_energy_and_motion": "Be 78%"}, {"frequency_cm-1": 741, "symmetry": "E", "area_percent_of_strongest": 10, "kinetic_energy_and_motion": "N 83%; stretches Ge–N"}, {"frequency_cm-1": 744, "symmetry": "B1", "area_percent_of_strongest": 1, "kinetic_energy_and_motion": "N 84%; stretches Be–N and Ge–N"}, {"frequency_cm-1": 772, "symmetry": "B2", "area_percent_of_strongest": 10, "kinetic_energy_and_motion": "N 93%; stretches Ge–N"}], "optical_modes_by_where_symmetry_allows_them": {"Raman": "A1 + 3B1", "Raman and infrared": "3B2 + 6E", "neither Raman nor infrared": "2A2"}, "mean_electronic_permittivity": 4.93}, "ground_state": {"method": "r²SCAN", "program": "dft", "energy_above_hull_meV_per_atom": 0, "magnetic_order": "none"}, "notes_on_the_results": {"notes": ["In the vibration at 670 cm⁻¹, with the largest move of an atom taken as 0.1 Å, the first-order changes of length include +0.05 Å for Be–N (1.77 Å long) and −0.06 Å for Ge–N (1.86 Å long).", "Polar modes are given at their transverse frequencies, with only the Raman area that is scattered within about 15 cm⁻¹ of those. Their longitudinal and oblique waves scatter at other frequencies, up to 924 cm⁻¹, and are left out of the lines, the total and the shares."]}, "run_times": {"this_property": ["r²SCAN DFPT Γ-point phonons, permittivity and Born charges with their ground state (8 atoms, 128 k-points, further k-points of its own for the field's response): 21 s on 4 vCPUs (AMD EPYC).", "r²SCAN DFPT Raman tensors and χ⁽²⁾ with their ground state (8 atoms, 4×4×4 k-mesh, 7×7×7 k-mesh for the density and further k-points of its own for the field's response): 20 s on 16 vCPUs (AMD EPYC).", "Together these used 6.7 vCPU-minutes."]}}